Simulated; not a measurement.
{"formula": "Ba2Zn2P3", "space_group": "C2/m", "property": "refractive index and optical absorption", "method": {"name": "r²SCAN+rVV10 by independent particles, moved to HSE06's gap, without excitons, local fields, phonons or spin–orbit coupling", "program": "dft", "known_error": "In our tests on 54 crystals with direct gaps over 1.2 eV, it missed the refractive index measured below the gap by 3% on average, while Abbe numbers were about a quarter too high, and absorption near the edge was often only half the measured."}, "notes": ["Coordinates of k are in the reciprocal axes of the conventional cell."], "caution": "Some of these results are doubtful; see the notes after them.", "values": {"refractive_index_at_long_wavelengths": 3.22, "electronic_permittivity": 10.3, "refractive_index_at_589_nm": 3.8, "refractive_index_at_589_nm_by_polarisation": {"along b": 3.58, "nearly perpendicular to the bc plane": 3.84, "at 6° from c": 3.98}, "birefringence_at_long_wavelengths": 0.133, "birefringence_at_589_nm": 0.393, "abbe_number": null, "onset_of_direct_absorption_at_1_per_μm_eV": 0.97, "onset_above_band_gap_eV": 0.38, "onset_of_direct_absorption_at_10_per_μm_eV": 2.06, "direct_absorption_at_589_nm_per_μm": 11, "efficiency_of_an_ideal_solar_cell_0.5_μm_thick_by_direct_absorption_percent": 14.2}, "structure": {"cell": {"a": 16.617, "b": 4.233, "c": 11.965, "beta": 126.43}, "sites": [["Ba", "4i", 0.1103, 0, 0.4504], ["Ba", "4i", 0.2297, 0, 0.8331], ["Zn", "4i", 0.0845, 0, 0.1393], ["Zn", "4i", 0.464, 0, 0.1814], ["P", "4i", 0.1006, 0, 0.949], ["P", "4i", 0.361, 0, 0.7257], ["P", "4i", 0.4372, 0, 0.3856]], "relaxed_in": "r²SCAN+rVV10", "starting_structure": "a calculated one, made by putting other elements into a structure from the Materials Project or the Crystallography Open Database and relaxing it with the learned potential PET-OMat"}, "ground_state": {"method": "r²SCAN+rVV10", "program": "dft", "energy_above_hull_meV_per_atom": 29, "magnetic_order": "none"}, "notes_on_the_results": {"notes": ["Every transition is moved up by 0.37 eV, which makes the least direct gap 0.63 eV, as in HSE06. The band gap in HSE06 is 0.60 eV, and without phonons nothing is absorbed between the two.", "The transition across r²SCAN+rVV10's least direct gap, at a point near k = (0.87, 0, 0), is forbidden or nearly so: its Kane energy 2|p|²/m is under 0.01 eV. The first transition at that point whose mean Kane energy is 1 eV or more lies 1.91 eV higher.", "Direct absorption that is under 1 per μm, but can still matter in a thick piece, begins at the least direct gap of 0.63 eV.", "Some polarisation reaches 1 per μm at 0.83 eV, and at 1.40 eV all of them do, a spread of 0.57 eV. The first polarisation lies along b and the last at 6° from c, 90° apart. In between, the strongest absorption falls back to 1.8 per μm, at 1.31 eV.", "Up to 8 eV, the mean ε₂, smoothed, has a peak of 13 at 4.3 eV.", "Light of 589 nm lies above the direct gap, so the index there is the real part of a complex one, which we haven't tested and which can change fast with the wavelength. The mean index rises by 0.0453 from 656 to 486 nm, for an Abbe number of 62.0, which doesn't count, since the crystal absorbs at or near those wavelengths.", "Sunlight (AM1.5G) offers 62.4 mA/cm² above the band gap of 0.60 eV, of which a film 500 nm thick on a mirror, with no reflection at its front, absorbs 48.1. With only the radiative loss of a perfect absorber with that gap, a film's efficiency would be 14.2%. That is as uncertain as the absorption near the edge.", "The shift exceeds the gap that it corrects, so the strength of the absorption near the edge is uncertain. Local fields, which are strong in a molecule or a molecular ion, would lower the index most along its bonds, and can halve the birefringence.", "The onsets share the error of HSE06's gap. In our tests on 27 semiconductors to which it gave under 1 eV, HSE06 missed the measured gap by 0.2 eV on average.", "The remaining notes are on the crystal's structure and ground state.", "In r²SCAN+rVV10, a gap as narrow as this crystal's is often half the real one, or less."]}, "run_times": {"this_property": ["HSE06 single point with band energies, 4 runs (14 atoms, 54 k-points): from 42 s (bands at 7 k-points) to 50 s (bands at 10 k-points) on 16 vCPUs (AMD EPYC), summing to 3.0 min.", "r²SCAN+rVV10 single point with independent-particle optics, 2 runs (14 atoms, 108 k-points): 17 s (1 k-point for the optics, 38 empty bands) and 3.7 min (83 empty bands) on 16 vCPUs (AMD EPYC).", "Together these used 1.9 vCPU-hours."]}}